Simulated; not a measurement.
{"formula": "TlAgTe", "space_group": "Pnma", "property": "point defect", "of": {"defect": "Tl on Te's site"}, "method": {"name": "r²SCAN+rVV10 supercell at one k-point, searched from several starting structures in PBEsol, corrected for its size, and set against HSE06's band edges", "program": "VASP 6.6.1, with our DFT code for the band edges and the permittivity, and pydefect 0.10.1 for the correction"}, "notes": ["Charges from +3 to −3 were calculated, in a supercell of 48 atoms whose images lie 11.7 Å apart. There, at one mean-value k-point, away from Γ, VASP relaxed 22 defect structures with PBEsol, and then, with r²SCAN+rVV10, the best at each charge that the defect held. A relaxation stops, often at its first step in the second functional, once it is predicted to gain under 4 meV more in the first or 8 meV in the second, and that gain is counted. One that runs out of steps may have up to 50 meV left. The size correction (after Kumagai and Oba) uses a static permittivity of 30 to 44 by axis.", "Only the nearest neighbours are listed, so longer bonds may be left out.", "The remaining notes are on the crystal's structure and ground state.", "r²SCAN+rVV10 puts Cu's and Ag's filled d levels too high, so such a compound's gap is typically 0.6 to 1.1 eV too narrow, and can close.", "With spin–orbit coupling a gap in r²SCAN+rVV10 is usually too narrow, so it needn't be nearer the real one than the gap without."], "caution": "Some of these results are doubtful; see the notes after them.", "structure": {"cell": {"a": 8.696, "b": 4.885, "c": 7.823}, "sites": [["Tl", "4c", 0.0144, 0.25, 0.1761], ["Ag", "4c", 0.335, 0.25, 0.916], ["Te", "4c", 0.1842, 0.25, 0.6013]], "relaxed_in": "r²SCAN+rVV10", "starting_structure": "a measured one from the Crystallography Open Database"}, "values": {"stable_charges": null, "transition_levels": null, "formation_energy_with_fermi_level_at_valence_band_top_eV": null, "formation_energy_with_fermi_level_in_mid_gap_eV": null}, "ground_state": {"method": "r²SCAN+rVV10", "program": "our DFT code", "energy_above_hull_meV_per_atom": 0, "magnetic_order": "none"}, "notes_on_the_results": {"notes": ["The band edges are HSE06's, by our DFT code, 1.1 eV apart. Aligned by the mean electrostatic potential, HSE06's valence-band top lies 0.23 eV below r²SCAN+rVV10's, and its conduction-band bottom 0.03 eV above r²SCAN+rVV10's, whose gap is 0.83 eV with the supercell's settings. These values leave out spin–orbit coupling, which narrows the ground state's gap by 0.25 eV. Unless it is said below, a deep level stays put while those edges move, so its depth changes by that edge's shift.", "The defect's levels aren't settled, since at a charge of −3 the whole cell rearranged. Started from the same rearrangement, the perfect supercell gains nothing that matters in PBEsol, so the rearrangement is the defect's own, and reaches too far for this cell.", "The study goes on without counting those runs of the defect, so none of the numbers below is settled. That leaves no calculated state at a charge of −3, though one there may be stable. It may lie far lower, so any formation energy below may be far too high, and any charge beyond those that were calculated is a guess. As the Fermi level rises through the gap, the defect's charge goes from +1 to −1, then −2. (+1/−1) lies 0.65 eV above the valence-band top and 0.44 eV below the conduction-band bottom. It takes more than one electron at once, but there the charge 0 lies 0.03 eV higher, so near that a negative U isn't shown. (−1/−2) lies 1.06 eV above the valence-band top and 0.03 eV below the conduction-band bottom.", "At a charge of −2, with one unpaired electron and 35% of the atoms' spin on three Tl, it has 4 Ag at 2.81 to 3.10 Å and 5 Tl at 3.22 to 3.41 Å, where Te had 4 Ag at 2.79 to 3.04 Å and 2 Tl at 3.46 to 3.60 Å, and lies 0.3 Å off the site, and one Ag atom has moved 0.8 Å towards the defect's site. At a charge of −1, it has 4 Ag at 2.80 to 3.23 Å and 3 Tl at 3.33 to 3.37 Å, where Te had 4 Ag at 2.79 to 3.04 Å and 2 Tl at 3.46 Å, and one Ag atom has moved 0.9 Å towards the defect's site. At a charge of +1, it has 4 Ag at 2.85 to 3.09 Å and 2 Tl at 3.48 Å, where Te had 4 Ag at 2.79 to 3.04 Å and 2 Tl at 3.46 to 3.63 Å, and lies 0.3 Å off the site.", "Formation energy, not settled: 1.80 eV with the Fermi level in mid-gap (1.26 eV at the valence-band top and 1.44 eV at the conduction-band bottom), under the conditions of growth that favour the defect most, with chemical potentials, counted from the elements at 0 K, of −0.30 eV for Tl and −0.42 eV for Te, in equilibrium with elemental Ag and solid Tl₃AgTe₂ from the Materials Project. Under the conditions that favour it least, it costs 0.67 eV more.", "At a charge of −1 the defect can capture a hole from the valence-band top, which frees 0.61 eV. Its luminescence isn't settled, since its levels aren't, so these numbers are only for information. The atoms then move, by 9.8 amu^½ Å in mass-weighted distance, and give 0.23 eV to phonons, so the emission peaks at 0.38 eV. Of that relaxation, 0.07 eV is the correction for the cell's size, mostly for the ions' polarisation beyond it. The motion and its forces are only those within the cell. By the forces that set off that motion, the phonons' mean energy is 6 meV, and so the Huang–Rhys factor is 36. That makes the band 0.09 eV wide at half its height in the cold, and 0.26 eV at 300 K. The two states' parabolas cross 0.16 eV up, which is the classical barrier to capture without light. Any error in HSE06's gap passes into these energies. This capture is at the level (0/−1), 0.61 eV above the valence-band top and 0.47 eV below the conduction-band bottom. That isn't among the levels above, since the state at a charge of 0 misses being stable by 0.03 eV where it comes nearest. In that state, with one unpaired electron, it has 4 Ag at 2.85 to 3.08 Å and 2 Tl at 3.38 to 3.43 Å, where Te had 4 Ag at 2.79 to 3.04 Å and 1 Tl at 3.46 Å.", "At a charge of −3 at least one starting structure didn't settle, or rearranged the whole cell, and is left out. That near the conduction-band bottom, and at so high a charge, (−1/−2) may not lie in the gap at all, given the error of the correction for the cell's size.", "These further numbers aren't settled. A state at a charge of −3 isn't counted, since the whole cell rearranged. If it is counted, then by r²SCAN+rVV10's own states, at +3, +2, +1, 0, −1, −2 and −3, the uncounted state at a charge of −3 misses being stable by 0.05 eV."], "on_the_method": {"known_error": "This sort of defect wasn't checked systematically, but donors' levels deeper than 0.1 eV were 0.4 eV from measured ones on average, and anion vacancies' 0.6 eV; formation energies were 0.5 eV off for Schottky and Frenkel pairs, nearly all in halides, and a like calculation of neutral oxygen vacancies was 0.8 eV off."}}, "run_times": {"this_property": ["Our DFT code, r²SCAN single point, 2 runs (12 atoms): 9 s (45 k-points) and 13 s (128 k-points) on 4 vCPUs (Intel Xeon 6975P-C).", "Our DFT code, r²SCAN single point with band energies, 5 runs (12 atoms, 72 k-points): from 12 s (bands at 10 k-points) to 38 s (bands at 87 k-points) on 4 vCPUs, summing to 1.9 min.", "Our DFT code, HSE06 single point with band energies (12 atoms, 54 k-points, bands at 8 k-points): 5.2 min on 16 vCPUs (AMD EPYC).", "Our DFT code, HSE06 single point (12 atoms, 54 k-points): 2.1 min on 16 vCPUs (AMD EPYC).", "Our DFT code, r²SCAN single point with band energies (12 atoms, 72 k-points, bands at 4 k-points): 17 s on 4 vCPUs (AMD EPYC).", "Our DFT code, r²SCAN DFPT Γ-point phonons, permittivity and Born charges with their ground state (12 atoms, 72 k-points, 270-point k-mesh for the density and further k-points of its own for the field's response): 3.3 min on 16 vCPUs (AMD EPYC).", "pydefect, finite-size charge corrections, 26 runs: 2 to 3 s each on 4 vCPUs, summing to 61 s.", "Its runs, timed or not, include those on the perfect crystal, and any on an element, but not those behind its hull of competing phases."]}}